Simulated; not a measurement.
{"formula": "Mg2RuH6", "space_group": "Fm-3m", "property": "large polarons", "method": {"name": "r²SCAN, by Fröhlich's model and Feynman's solution of it, from the band masses, the Born charges and the vibrations at Γ", "program": "dft", "known_error": "In our tests on six simple semiconductors and halides, the electrons' coupling lay within 20% of the value that follows from measurements in five (listed by Devreese, arXiv:cond-mat/0004497) and was half of it in CuCl (whose measured phonon we took from memory), and holes, edges of d or f bands and compounds of Pb, Bi or Po weren't tested."}, "notes": ["Masses are in electron masses, at the polar phonons' energy from each band edge, and α is the Fröhlich coupling. The model leaves out short-range forces, which can trap a carrier whatever its α.", "The remaining notes are on the crystal's structure and ground state.", "The gap in r²SCAN is typically 20 to 30% too narrow, by our tests."], "caution": "Some of these results are doubtful; see the notes after them.", "structure": {"cell": {"a": 6.605}, "sites": [["Mg", "8c", 0.25, 0.25, 0.25], ["Ru", "4a", 0, 0, 0], ["H", "24e", 0.2526, 0, 0]], "relaxed_in": "r²SCAN", "starting_structure": "a calculated one from the Materials Project"}, "values": {"electron_frohlich_coupling": null, "electron_polaron_binding_meV": null, "electron_polaron_mass_m_e": null, "hole_frohlich_coupling": null, "hole_polaron_binding_meV": null, "hole_polaron_mass_m_e": null, "mean_longitudinal_polar_phonon_meV": null}, "ground_state": {"method": "r²SCAN", "program": "dft", "energy_above_hull_meV_per_atom": 0, "magnetic_order": "none"}, "notes_on_the_results": {"notes": ["A vibration at Γ is imaginary, at 212i cm⁻¹, so the crystal would distort. That vibration's kinetic energy is 100% H.", "ε∞ is 4.82. What follows is for the undistorted crystal, and leaves out any vibration that stays imaginary with the long wave's own field. By the others, 1/ε∞ − 1/ε₀, as a mean over directions, is 0.150. The longitudinal polar modes that screen most lie at about 41 meV. Of all this, only ε∞ counts as a value.", "Electrons, at X: the conductivity mass is 0.75, and α uses ⟨√m⟩² = 0.90. Summed over the polar modes, α is 2.49, and with a mean phonon of 47 meV the length √(ħ/2mω) is 9.5 Å. The polaron is bound by 120 meV, and its mass is 1.5. With the band's anisotropy, the coupling is taken to add to the polaron's mass as α = 3.29 would in a round band. By direction and band, the masses run from about 0.48 to 5.0 or more, so one mass stands for them only roughly. None of these numbers for the electrons counts as a value, since the crystal would distort.", "Holes, at W: their bands are flat in some direction, so they have no mass, and the model doesn't apply."]}, "run_times": {"this_property": ["r²SCAN DFPT Γ-point phonons, permittivity and Born charges with their ground state (9 atoms, 5×5×5 k-mesh, further k-points of its own for the field's response): 20 s on 4 vCPUs (AMD EPYC).", "r²SCAN single point with band energies, 4 runs (9 atoms, 5×5×5 k-mesh): from 4 s (bands at 6 k-points) to 6 s (bands at 56 k-points) on 4 vCPUs (AMD EPYC), summing to 19 s.", "Together these used 2.6 vCPU-minutes."]}}